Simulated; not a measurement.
{"formula": "LiTlNpI6", "space_group": "P-31c", "property": "orbital make-up of the electronic states", "method": {"name": "r²SCAN+U (U = 1 eV on Np), with Löwdin's projections of the states", "program": "dft", "known_error": "We haven't tested it with a U on an f shell, and without a U another choice of orbitals often changes a share by 10 to 60% of itself, and typically moves a centre by 0.1 eV, or by 0.3 for an early metal's d and 0.7 for a metal's p."}, "notes": ["The DFT code projects the states on free atoms' orbitals, made orthogonal by Löwdin's method, and our own script averages over energy, so counts and shares are approximate.", "A shell's centre is the mean energy of the middle 80% of its filled states, over all its element's atoms, and its marks are the means around their 10% and 90% points. Its count includes its share of the bonds, so a formally empty shell has one too.", "Energies are from the valence-band top, and states are counted down to −12 eV, or −17 for Tl 6s, Tl 6p, Np 6d and I 5p. A shell may have gaps between its marks, so its centre is a mean and needn't be a level. Weight in a distant band can pull a mark far out, and the centre too.", "The U lowers the filled states of the shell that it acts on and raises the empty ones, so these figures depend on its size.", "In reality the 5f states of Np are much changed by spin–orbit coupling and by correlation, which are left out, so their figures are only a rough guide.", "The shares of the highest filled and the lowest empty state are means over any states that are degenerate with them. Those within 0.3 eV can differ, since a flatter band nearby can outweigh that state.", "The rest of the states lies in shells that aren't named, such as most elements' outer s, or in no orbital, as between the atoms. Most metals' empty p shells aren't projected on, so their neighbours' counts and shares take in part of that weight.", "The d shell of Np is wide enough to take in part of the neighbours' states, so its weight in the filled states can be too high.", "These states are calculated without spin–orbit coupling, which would split I 5p and Tl 6p.", "The remaining notes are on the crystal's structure and ground state.", "The ground state's moments on neptunium are the spins alone, without the orbital moments that spin–orbit coupling brings. The real moments on neptunium, and their order, may be quite different, or they may vanish.", "r²SCAN+U can choose the wrong magnetic order, or give one to a crystal that really has none."], "caution": "The crystal's structure or ground state is in some doubt; see the notes after the results.", "structure": {"cell": {"a": 7.733, "c": 15.157}, "sites": [["Li", "2c", "1/3", "2/3", 0.25], ["Tl", "2b", 0, 0, 0], ["Np", "2d", "2/3", "1/3", 0.25], ["I", "12i", 0.0013, 0.3628, 0.6358]], "relaxed_in": "r²SCAN+U (U = 1 eV on Np)", "starting_structure": "a calculated one from the Alexandria database"}, "values": {"filled_shells": {"Tl 6s": {"electrons_per_atom": 2.0, "centre_eV": -3.98, "lower_mark_eV": -4.7, "upper_mark_eV": -0.5}, "Tl 6p": {"electrons_per_atom": 0.9, "centre_eV": null, "lower_mark_eV": null, "upper_mark_eV": -0.9}, "Np 6d": {"electrons_per_atom": 2.3, "centre_eV": null, "lower_mark_eV": null, "upper_mark_eV": -1.2}, "Np 5f": {"electrons_per_atom": 3.9, "centre_eV": -1.62, "lower_mark_eV": -2.1, "upper_mark_eV": -0.7}, "I 5p": {"electrons_per_atom": 5.3, "centre_eV": -1.43, "lower_mark_eV": -2.6, "upper_mark_eV": -0.5}}, "shares_within_0.3_eV_of_the_valence_band_top_percent": {"I 5p": 79, "Tl 6s": 14, "Np 5f": 4, "Np 6d": 1, "Tl 6p": 1, "the rest": 1}, "shares_within_0.3_eV_of_the_conduction_band_bottom_percent": {"Np 5f": 80, "I 5p": 18, "Tl 6p": 1, "the rest": 1}, "shares_of_the_highest_filled_state_percent": {"I 5p": 75, "Tl 6s": 20, "Np 5f": 4, "the rest": 1}, "shares_of_the_lowest_empty_state_percent": {"Np 5f": 86, "I 5p": 11, "Tl 6p": 1, "the rest": 2}, "other_spins_edge_below_the_valence_band_top_eV": 0.08, "other_spins_edge_above_the_conduction_band_bottom_eV": 1.04, "top_and_bottom_have_opposite_spins": true}, "ground_state": {"method": "r²SCAN+U", "program": "dft", "energy_above_hull_meV_per_atom": 33, "magnetic_order": "ferromagnetic", "kind_of_order_is_decided_in_this_method": false}, "notes_on_the_results": {"notes": ["Part of Tl 6p lies far down, among the s bands, which pull its lower mark down to −11.6 eV, and can pull its centre too, which comes out at −3.47 eV, so neither is given as a value.", "Part of Np 6d lies far down, among the s bands, which pull its lower mark down to −11.6 eV, and can pull its centre too, which comes out at −3.12 eV, so neither is given as a value.", "The remaining notes are on the crystal's structure and ground state.", "The competing phase LiI in space group P6_3mc has its ions in tetrahedra, and isn't the usual form, which is rock salt.", "The magnetic order is undecided, since the lowest states are too close to rank with confidence. The spins lie 7.7 Å or more apart and hardly couple, so they would be paramagnetic at all but the lowest temperatures.", "The gap depends on the order: in r²SCAN+U and on the same k-points, another state, with opposed spins and no net moment, has a gap that is 0.06 eV wider.", "The electrons with a U may settle in several states, and this is the lowest that a search found in this cell."]}, "run_times": {"this_property": ["r²SCAN+U single point with density of states (18 atoms, 48 k-points, 324-point k-mesh for the density of states, spin-polarised): 2.4 min on 16 vCPUs (Intel Xeon)."]}}